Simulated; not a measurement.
{"formula": "Ag2CrO4", "space_group": "Fd-3m", "property": "phonon spectrum", "method": {"name": "harmonic phonons by finite displacements in r²SCAN", "program": "The DFT code for the forces and phonopy 4.13 for the interpolation, with our own scripts for the force constants and sums", "known_error": "In our tests of r²SCAN on insulators without moments, the highest optical frequency at Γ, without any longitudinal shift, was typically 1.3% from the measured one (91 crystals) and the entropy at 298 K 1.2% (62), with nine in ten within about 6 and 4%, but one soft polar mode was 30% too low."}, "notes": ["The force constants are from frozen waves at 3 distinct wavevectors, on a superlattice that is at least 12 Å across.", "The LO–TO splitting is from Born charges and ε∞ found by perturbation theory with r²SCAN.", "The optical frequencies at Γ are without the shift of the longitudinal modes.", "The sums over the modes are given whether or not the crystal survives to each temperature, and leave out anharmonicity and thermal expansion.", "An instability between the calculated wavevectors could be missed, as could a weak one to a uniform strain.", "The Debye temperature is that of a Debye spectrum with the same mean frequency, and can lie far from the usual one, which rests on the sound waves.", "The dispersion's lines are in the reciprocal axes of the conventional cell, and run from Γ up to the wave that doubles the primitive cell. A point with * is interpolated, which is least sure for the lowest branches, and can make a real mode imaginary. At ζ = 0 the longitudinal modes have their shift for that direction.", "The remaining notes are on the crystal's structure and ground state.", "The gap in r²SCAN is typically 20 to 30% too narrow, by our tests."], "values": {"has_imaginary_modes": false, "highest_frequency_cm-1": 902, "optical_frequencies_at_gamma_cm-1": [58, 58, 58, 75, 75, 75, 92, 92, 107, 108, 108, 108, 123, 123, 123, 149, 149, 149, 206, 206, 206, 311, 311, 352, 352, 352, 374, 374, 390, 390, 390, 822, 822, 822, 830, 831, 838, 838, 838], "highest_longitudinal_frequency_at_gamma_cm-1": 902, "frequencies_at_zone_boundary_cm-1": {"X": [33, 33, 63, 63, 66, 66, 70, 70, 79, 79, 105, 105, 107, 107, 161, 161, 167, 167, 170, 170, 171, 171, 201, 201, 345, 345, 346, 346, 353, 353, 366, 366, 375, 375, 809, 809, 824, 824, 842, 842, 880, 880], "L": [44, 44, 52, 52, 54, 61, 65, 65, 80, 88, 88, 112, 112, 115, 131, 131, 136, 163, 165, 189, 189, 191, 202, 202, 333, 333, 335, 335, 360, 360, 369, 375, 385, 385, 820, 824, 824, 831, 831, 831, 843, 898]}, "dispersion_cm-1": {"(ζ, 0, 0)": {"ζ = 0": [0, 0, 0, 58, 58, 58, 75, 75, 78, 92, 92, 107, 108, 108, 108, 123, 123, 123, 149, 149, 174, 206, 206, 206, 311, 311, 352, 352, 352, 374, 374, 390, 390, 390, 822, 822, 822, 830, 831, 838, 838, 902], "ζ = 1/2*": [18, 18, 61, 62, 63, 63, 72, 74, 74, 80, 84, 102, 114, 114, 134, 141, 141, 150, 163, 163, 169, 196, 202, 202, 322, 329, 347, 347, 357, 361, 366, 383, 383, 387, 815, 815, 819, 830, 840, 840, 852, 894], "ζ = 1": [33, 33, 63, 63, 66, 66, 70, 70, 79, 79, 105, 105, 107, 107, 161, 161, 167, 167, 170, 170, 171, 171, 201, 201, 345, 345, 346, 346, 353, 353, 366, 366, 375, 375, 809, 809, 824, 824, 842, 842, 880, 880]}, "(ζ, ζ, 0)": {"ζ = 0": [0, 0, 0, 58, 58, 58, 75, 75, 78, 92, 92, 107, 108, 108, 108, 123, 123, 123, 149, 149, 174, 206, 206, 206, 311, 311, 352, 352, 352, 374, 374, 390, 390, 390, 822, 822, 822, 830, 831, 838, 838, 902], "ζ = 1/2*": [27, 45, 52, 60, 60, 63, 66, 69, 78, 79, 89, 102, 116, 127, 131, 137, 153, 155, 169, 175, 181, 195, 198, 201, 331, 332, 344, 347, 353, 358, 363, 377, 384, 386, 818, 819, 824, 830, 831, 838, 847, 895], "ζ = 1": [33, 33, 63, 63, 66, 66, 70, 70, 79, 79, 105, 105, 107, 107, 161, 161, 167, 167, 170, 170, 171, 171, 201, 201, 345, 345, 346, 346, 353, 353, 366, 366, 375, 375, 809, 809, 824, 824, 842, 842, 880, 880]}, "(ζ, ζ, ζ)": {"ζ = 0": [0, 0, 0, 58, 58, 58, 75, 75, 78, 92, 92, 107, 108, 108, 108, 123, 123, 123, 149, 149, 174, 206, 206, 206, 311, 311, 352, 352, 352, 374, 374, 390, 390, 390, 822, 822, 822, 830, 831, 838, 838, 902], "ζ = 1/4*": [23, 23, 55, 55, 61, 61, 72, 72, 77, 77, 85, 90, 121, 121, 121, 133, 133, 142, 161, 161, 177, 200, 203, 203, 322, 322, 346, 346, 356, 367, 367, 387, 388, 388, 816, 822, 822, 831, 835, 835, 840, 900], "ζ = 1/2": [44, 44, 52, 52, 54, 61, 65, 65, 80, 88, 88, 112, 112, 115, 131, 131, 136, 163, 165, 189, 189, 191, 202, 202, 333, 333, 335, 335, 360, 360, 369, 375, 385, 385, 820, 824, 824, 831, 831, 831, 843, 898]}}, "density_of_states": {"bin_width_cm-1": 50, "percent_of_modes": [5, 22, 12, 15, 3, 0, 9, 14, 0, 0, 0, 0, 0, 0, 0, 0, 15, 4, 0]}, "mean_frequency_cm-1": 310, "mean_frequency_by_element_cm-1": {"Ag": 83, "Cr": 425, "O": 394}, "debye_temperature_of_the_mean_frequency_K": 594, "widest_gap_cm-1": 419, "branch_groups": [{"branches": 24, "range_cm-1": [0, 206], "kinetic_energy_percent": {"Ag": 50, "O": 39, "Cr": 11}}, {"branches": 10, "range_cm-1": [311, 390], "kinetic_energy_percent": {"O": 89, "Cr": 11}}, {"branches": 8, "range_cm-1": [809, 902], "kinetic_energy_percent": {"O": 73, "Cr": 27}}], "zero_point_energy_meV_per_atom": 57.6, "vibrational_free_energy_meV_per_atom": {"50 K": 57, "100 K": 53, "200 K": 36, "298 K": 10, "600 K": -106, "1000 K": -315}, "vibrational_entropy_J_per_K_mol_atoms": {"50 K": 4.5, "100 K": 11.1, "200 K": 21.3, "298 K": 28.8, "600 K": 44.0, "1000 K": 56.1}, "isochoric_heat_capacity_J_per_K_mol_atoms": {"50 K": 6.9, "100 K": 12.2, "200 K": 17.3, "298 K": 19.9, "600 K": 23.2, "1000 K": 24.2}, "isochoric_specific_heat_at_298_K_J_per_g_K": 0.42, "mean_on_site_force_constant_N_per_m": {"Ag": 54, "Cr": 875, "O": 215}, "rms_displacement_along_one_axis_at_298_K_Å": {"Ag": 0.147, "Cr": 0.123, "O": 0.15}, "rms_displacement_along_one_axis_at_0_K_Å": {"Ag": 0.049, "Cr": 0.044, "O": 0.069}}, "measured": ["Measured on Ag2CrO4 (Pnma): heat capacity 142.3 J/(mol K) (single crystal, 298 K).", "Measured on Ag2CrO4 (Pnma): heat capacity 142.3 J/(mol K) (298.15 K, evaluated compilation).", "Measured on Ag2CrO4 (orthorhombic, Pnma): heat capacity 142.1 J/(mol K) (298.15 K).", "Measured on Ag2CrO4 (Pnma): standard entropy 31 J/(K·mol of atoms) (298 K).", "Measured on Ag2CrO4 (Pnma): standard entropy 51.8 cal/(mol K) (298 K).", "Measured on Ag2CrO4 (Pnma): standard entropy 217.6 J/(mol K) (298.15 K, evaluated compilation)."], "structure": {"origin_choice": 2, "cell": {"a": 8.991}, "sites": [["Ag", "16c", 0, 0, 0], ["Cr", "8b", 0.375, 0.375, 0.375], ["O", "32e", 0.2686, 0.2686, 0.2686]], "relaxed_in": "r²SCAN", "starting_structure": "a guess, made by putting other elements into another crystal's structure, and relaxing or resizing it with learned potentials"}, "ground_state": {"method": "r²SCAN", "program": "dft", "energy_above_hull_meV_per_atom": 0, "magnetic_order": "none"}, "notes_on_the_results": {"notes": ["The zone's boundary is listed only where a wave doubles the cell. The softest mode there has 77% of its kinetic energy on Ag and 14% on O, and moves the atoms mostly across the wavevector. Ag moves furthest."]}, "run_times": {"this_property": ["r²SCAN single point (14 atoms, 128 k-points): 10 s on 4 vCPUs (AMD EPYC).", "r²SCAN single point, 14 runs: from 12 s (14 atoms, 128 k-points) to 28 s (28 atoms, 64 k-points) on 16 vCPUs (AMD EPYC), summing to 4.7 min.", "r²SCAN DFPT permittivity and Born charges with their ground state (14 atoms, 5×5×5 k-mesh, further k-points of its own for the field's response): 14 s on 16 vCPUs (AMD EPYC).", "phonopy, phonon spectrum and thermal properties from given force constants (14 atoms): 3 s on 4 vCPUs (Intel Xeon).", "phonopy, phonon density of states from given force constants (14 atoms): 2 s on 4 vCPUs (Intel Xeon).", "phonopy, phonon dispersion from given force constants (14 atoms): 2 s on 4 vCPUs (Intel Xeon).", "Together these used 79 vCPU-minutes."]}}